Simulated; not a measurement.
{"formula": "Cu3Sn", "space_group": "Cmcm", "property": "relaxed structure and ground state", "method": {"name": "optB86b-vdW", "program": "VASP 6.6.1", "in_general": "The crystal is relaxed with density functional theory in VASP, a plane-wave PAW code, using optB86b-vdW, a nonlocal van der Waals functional, with spin. DFT starts from a learned potential's guess (PET-MAD or PET-OMat) where that lies near the starting structure, and from the starting structure too where the guess goes far. A few collinear magnetic orders are tried wherever a moment survives, and the relaxation keeps the starting symmetry unless such an order lowers it. All this is at 0 K, for perfectly ordered crystals, without zero-point energy, spin–orbit coupling or a Hubbard U. VASP gives the energies, forces and stresses, and our own optimiser moves the atoms and the cell, with the stress corrected for the finite cutoff."}, "structure": {"cell": {"a": 5.52, "b": 48.268, "c": 4.282}, "sites": [["Cu", "4c", 0, 0.0302, 0.25], ["Cu", "4c", 0, 0.1292, 0.25], ["Cu", "4c", 0, 0.2294, 0.25], ["Cu", "4c", 0, 0.3296, 0.25], ["Cu", "4c", 0, 0.4302, 0.25], ["Cu", "8g", 0.2371, 0.9845, 0.25], ["Cu", "8g", 0.2439, 0.5845, 0.25], ["Cu", "8g", 0.2458, 0.6846, 0.25], ["Cu", "8g", 0.2462, 0.7846, 0.25], ["Cu", "8g", 0.2479, 0.8846, 0.25], ["Sn", "4c", 0, 0.5342, 0.25], ["Sn", "4c", 0, 0.6346, 0.25], ["Sn", "4c", 0, 0.7346, 0.25], ["Sn", "4c", 0, 0.8346, 0.25], ["Sn", "4c", 0, 0.9338, 0.25]], "relaxed_in": "optB86b-vdW", "starting_structure": "a measured one from the Crystallography Open Database", "before_relaxation": {"space_group": "Cmcm", "cell": {"a": 5.52, "b": 47.79, "c": 4.333}, "sites": [["Cu", "4c", 0, 0.0309, 0.25], ["Cu", "4c", 0, 0.1304, 0.25], ["Cu", "4c", 0, 0.2308, 0.25], ["Cu", "4c", 0, 0.3308, 0.25], ["Cu", "4c", 0, 0.4314, 0.25], ["Cu", "8g", 0.2385, 0.984, 0.25], ["Cu", "8g", 0.2466, 0.5841, 0.25], ["Cu", "8g", 0.2474, 0.6843, 0.25], ["Cu", "8g", 0.248, 0.784, 0.25], ["Cu", "8g", 0.2489, 0.8838, 0.25], ["Sn", "4c", 0, 0.5338, 0.25], ["Sn", "4c", 0, 0.6338, 0.25], ["Sn", "4c", 0, 0.7339, 0.25], ["Sn", "4c", 0, 0.8337, 0.25], ["Sn", "4c", 0, 0.9332, 0.25]]}}, "values": {"volume_Å3_per_atom": 14.26, "density_g_per_cm3": 9.0, "formation_energy_eV_per_atom": -0.002, "band_gap_eV": 0.0, "magnetic_order": "none"}, "measured": ["Measured at 293 K: a = 5.520 Å, b = 47.790 Å and c = 4.333 Å (Müller and Lidin, Acta Crystallographica B, 2014; COD 2310774). The relaxed volume is 0.2% smaller. In the measured cell, the relaxed fractional coordinates put every atom within 0.07 Å of its measured place."], "notes_on_the_results": {"notes": ["Relaxed Cu₃Sn: space group Cmcm, 40 atoms in the primitive cell, 14.26 Å³ per atom, 9.00 g/cm³", "Neighbours: Cu1, Cu2, Cu3, Cu4 and Cu5 have 8 Cu (6 at 2.56 to 2.63 and 2 at 2.98 to 3.02 Å) and 4 Sn at 2.74 to 2.77 Å [anticuboctahedron]. Cu6, Cu7, Cu8, Cu9 and Cu10 have 8 Cu at 2.56 to 3.02 Å and 4 Sn at 2.71 to 2.80 Å [anticuboctahedron]. Sn1, Sn2, Sn3, Sn4 and Sn5 have 12 Cu at 2.71 to 2.80 Å [anticuboctahedron]. The shortest Sn–Sn distance is 3.80 Å.", "Formation energy: −0.002 eV per atom, from fcc Cu (space group Fm-3m) and white Sn (space group I4_1/amd; optB86b-vdW puts this form 23 meV per atom lower than grey Sn).", "Magnetism: no moments. No lower state came from starting with parallel spins.", "Band gap (optB86b-vdW): none, so it is a metal. The density of states at the Fermi level, averaged over about 0.1 eV, is 0.27 per eV per atom."]}, "run_times": {"this_calculation": ["The learned potential PET-MAD, first guess at the structure, which DFT may not use (40 atoms): 15 s on 4 vCPUs (Intel Xeon).", "VASP, optB86b-vdW single point, 4 runs (40 atoms): from 7.3 min (56 k-points, light settings) to 15 min (56 k-points, spin-polarised, light settings) on 32 vCPUs (AMD EPYC), summing to 49 min.", "The learned potential PET-OMat, finite-difference Hessian to precondition DFT's relaxation, 2 runs (40 atoms): 11 to 13 s each on 4 vCPUs.", "VASP, optB86b-vdW relaxation, 2 runs (40 atoms, 4 steps): 34 min (49 k-points) and 51 min (84 k-points) on 32 vCPUs (AMD EPYC).", "VASP, optB86b-vdW single point with band energies (40 atoms, 84 k-points, bands at 65 k-points): 37 min on 32 vCPUs (Intel Xeon).", "Together these used 91 vCPU-hours."]}}